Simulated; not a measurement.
{"defect": "a vacancy of O", "passivant": "2 F", "place": "0.8 Å into the monoclinic HfO₂ from interface 2, monoclinic HfO₂(001) over amorphous SiO₂", "stack": "monoclinic HfO₂(001) on amorphous SiO₂", "series": ["the passivants of one O vacancy (at O131, a vacancy of O) in a stack of monoclinic HfO₂(001) on amorphous SiO₂, by the passivant"], "model": "The clean cell has 267 atoms and is 11.5 × 11.6 Å in the plane. It repeats 13 Å of monoclinic HfO₂ and 14 Å of amorphous SiO₂, with no vacuum. The periodic stack has 13 Å of monoclinic HfO₂(001), at its own lattice, and 14 Å of amorphous SiO₂, with two abrupt interfaces and no hydrogen. The glass was melted and quenched between the crystal's faces, with springs to keep the crystal whole, on the learned potential NEP89, and then annealed on the learned potential PET-MAD, while a restraint kept the layers from polarising along the normal. This one was chosen from 8 that r²SCAN relaxed, by their energies, gaps, built-in fields and odd coordinations. r²SCAN aged it by keeping whichever of 377 local disturbances lowered it, and relaxed its atoms and its period. It is one model of many possible local structures.", "method": "Plane-wave PAW DFT in our DFT code, with waves that fade out about a cutoff of 510 eV and end at 561, the one k-point (¼, ¼, ¼) and 0.01 eV of Gaussian smearing. The meta-GGA r²SCAN and the screened hybrid HSE06 each relaxed all the atoms, at a fixed lattice. The learned potential PET-MAD, which knows no charge, relaxed 34 starts of the bare defect and 54 with the passivant, and proposed their forms. Rough neutral single points, and then the relaxed states' orbitals, suggested which charges could be stable with the Fermi level between about -0.6 and 6.9 eV on HSE06's scale below. No charge past ±4 was tried, nor past ±2 in a cell that differs from the clean one only by an O atom or an added H. r²SCAN relaxed the likeliest forms, and any that were built by rule, with the charge +2, +1, 0, −1 or −2 when bare and +2, +1 or 0 with the passivant. In each charge that the bare defect or the passivated one held, it also relaxed any new form among the lowest two that another learned potential found from those forms and 32 or more distortions. For the bare and the passivated defect that search had two rounds, whose starts and forms are counted together, repeats included. The second had more and other distortions, and handed up to twice as many forms to r²SCAN. HSE06 relaxed the lowest of them, and further starts. Each charge's lowest state was then solved again with a free spin and a search for lower electronic states. A charge counts only if it stays at the defect, and its periodic images are removed by this study's own solution of Komsa and Pasquarello's model for layered dielectrics. The single points are only of the charges that HSE06 holds. So small a cell can't show a shallow level. A layer's band edges are calculated apart, in the same functional on a k-mesh, and lined up by the potential at its inner atoms. They are the bulk material's, and lack a thin layer's confinement, though a monolayer's are those of the lone sheet. A crystal's have r²SCAN's shift from spin–orbit coupling, which nothing else has, and a glass's lie in the tails of its bands. No energy has vibrations or temperature.", "known_errors": "Against 10 measured activation energies of H₂'s reaction with dangling bonds and of the H's loss, with zero-point terms, HSE06 was 0.35 eV off on average (16% of their size). That missed our marks, but beat predicting no change between like cases. The others' mean misses were: HISS 0.36 eV (17%), r²SCAN 0.39 eV (18%). At the Si and Ge of a channel, its barriers counted from H₂ in the gas were on average 0.33 eV too low (21%), and its energies to free an H atom 0.48 eV too high (18%). Some of the measured barriers count from H₂ dissolved in the oxide, which could move that first error by 0.1 eV (6%) either way. Those are all in Si, SiGe, SiC or SiO₂, and no other material's, passivant's or step's energy was checked. r²SCAN's anharmonic X–H stretches were on average 2.6% from 12 measured ones, some of them on free surfaces. That failed our check, as it did no better between like cases than predicting no change. Against 10 measured levels of dangling bonds at Si and SiC under SiO₂, HSE06 was 0.58 eV off on average (28% of the gap). That failed our check, as it did no better between like cases than predicting no change. On Si its +1/0 levels were on average 0.31 eV too low (28%), and its 0/−1 levels 0.13 eV too high (12%). On SiC those of a C adatom over a second-layer C, which may not be the measured centre, were 2.01 eV too high (62%). Against 46 measured levels of main-group defects in bulk crystals, placed in the middle of such stacks' channels, HSE06 gave a value for 43, and was 0.13 eV off on average (7% of the gap). That missed our marks, but beat predicting no change between like cases. Against 24 measured levels of transition metals placed likewise, HSE06 was 0.18 eV off on average (13% of the gap). That passed our check. Against 9 measured levels in insulators, which are less surely assigned, HSE06 gave a value for 7, and was 0.54 eV off on average (8% of the insulator's calculated gap), mostly too low. That missed our marks, but beat predicting no change between like cases. Against 36 measured valence offsets at insulators, HSE06 was 0.73 eV off on average (36% of their size), mostly too low. That missed our marks, but beat predicting no change between like cases. HSE06's isotropic hyperfine couplings were a median of 22% from 9 measured ones. That missed our marks, but beat predicting no change between like cases. This stack's HSE06 barrier for holes from monoclinic HfO₂ into amorphous SiO₂, as a mean over its interfaces, is 0.44 eV (43%) under the median of 2 laboratories' measurements. A 4×4 k-mesh moved r²SCAN's formation energies of seven defects by up to 0.03 eV (about 1%) in a stack on Si that is 12 Å wide, and a Si vacancy's by 0.18 eV (about 5%) in one of 11 Å. The search for forms had one round unless the method says two, and it can miss a lower one, above all in a glass. After one round, a harder search put some charge over 0.1 eV lower in r²SCAN in 18 of 70 random defects, by 0.55 eV on average (19% of those formation energies) and up to 1.3. After two, a third round did so in 8 of 50 others, by 0.47 eV on average (23% of those formation energies) and up to 1.0. A state with fewer than two unpaired electrons had our DFT code's light search for lower electronic states, and its standard one lowered none of 180 such states. In 139 defects, VASP's r²SCAN levels on the same structures differed by 0.02 eV on average (0.8% of the first layer's HSE06 gap). In 73 cases drawn at random, a wider search from another seed found a passivated form over 0.1 eV lower in r²SCAN for 21, by up to 3.44 eV (74% of its binding energy). In 69 cases, VASP's r²SCAN binding energy on the same structures differed by 0.03 eV on average (0.5%).", "notes": ["The lone interstitial: In HSE06's charge −1 it brings the new bonds Hf23–F268, Hf33–F268 and Hf36–F268. Charge +2 and +1 is lower in part of the gap, with holes in a new bond between two of the stack's anions beside the F.", "Bare: In HSE06 the search found a lower electronic state for charge −2, whose energy is given without a relaxation of its own.", "Bare: In r²SCAN the search found a lower electronic state for charge −2, whose energy is given without a relaxation of its own.", "Bare: At a level outside the gap of monoclinic HfO₂, one of the two charges would in time give its carrier to those bands. It stays at the defect here, since this thin cell's gap is wider or its own atoms hold it.", "With the passivant: Other charges were tried only in r²SCAN, which gave none that HSE06 took up. This cell can't show a shallow level."], "conventions": "Edges, levels and orbitals count from each functional's own valence edge of monoclinic HfO₂, where that layer comes nearest to the bare defect, though a lone interstitial inside that layer counts from the edge at its own place. A built-in field makes that edge vary with depth, which moves any energy that changes the charge. A binding energy is what it takes to remove the passivant, and a reaction energy is negative where passivation gives energy off. An energy at an edge or at mid-gap has the Fermi level there in monoclinic HfO₂, and each defect in its lowest held charge. Atoms keep their numbers in the clean stack, added ones follow those, and z runs across the layers. Each near atom is at its periodic image nearest the defect, so a bond may cross the cell's edge. An IAO charge is an atom's charge in our DFT code's intrinsic atomic orbitals.", "band_edges_eV": {"HSE06": {"monoclinic HfO₂": {"valence": 0.0, "conduction": 5.68}, "amorphous SiO₂": {"valence": -0.61, "conduction": 6.86}}, "HISS": {"monoclinic HfO₂": {"valence": 0.0, "conduction": 6.51}, "amorphous SiO₂": {"valence": -0.67, "conduction": 7.87}}, "TASK": {"monoclinic HfO₂": {"valence": 0.0, "conduction": 5.51}, "amorphous SiO₂": {"valence": -0.54, "conduction": 7.95}}, "r²SCAN": {"monoclinic HfO₂": {"valence": 0.0, "conduction": 4.58}, "amorphous SiO₂": {"valence": -0.5, "conduction": 5.86}}, "G₀W₀ from HSE06, in the bulk crystal, on HSE06's scale, with no like correction to the defect's levels": {"known_error": "G₀W₀'s edges aren't shown to be better than the hybrids'. It has no vertex terms or vibrations, its gap of Si is 1.41 eV, or 26% over the 1.12 measured at room temperature, and a start from r²SCAN made seven crystals' gaps 6 to 15% narrower.", "monoclinic HfO₂": {"valence": -0.84, "conduction": 5.76}}}, "binding_energy_eV": {"against 2 free F atoms": {"with both in charge 0": {"HSE06": 12.71, "HISS": 13.13, "r²SCAN": 13.31}, "at the valence edge": {"HSE06": 4.86, "HISS": 4.05, "r²SCAN": 6.99}, "at mid-gap": {"HSE06": 10.54, "HISS": 10.56, "r²SCAN": 11.58}, "at the conduction edge": {"HSE06": 12.45, "HISS": 12.74, "r²SCAN": 13.3}}, "against 2 separate atoms of interstitial F, as found at one place 3.4 Å into the monoclinic HfO₂": {"at the valence edge, with that as the fluoride ion": {"HSE06": 6.18, "r²SCAN": 6.0}, "at mid-gap, with that as the fluoride ion": {"HSE06": 6.18, "r²SCAN": 6.0}, "at the conduction edge, with that as the fluoride ion": {"HSE06": 2.4, "r²SCAN": 3.13}, "at the valence edge, with that in its lowest charge, which in HSE06 is +2": {"HSE06": -5.14}}}, "reaction_energy_at_mid-gap_eV": {"exchanging atoms with F₂ molecules": {"HSE06": -8.99, "HISS": -9.27, "r²SCAN": -9.87}, "from 2 HF, giving off H₂": {"HSE06": -3.18, "HISS": -3.19, "r²SCAN": -4.23}}, "effect on the gap of monoclinic HfO₂": {"bare, it has a deep level in the gap; with the passivant, it is neutral across the gap": ["HSE06", "HISS", "r²SCAN"]}, "lowest_held_charges_as_the_Fermi_level_rises_through_that_gap": {"bare": {"HSE06": ["+2", "+1", "0", "−1"], "HISS": ["+2", "+1", "0", "−1"], "TASK": ["+2", "+1", "0", "−1"], "r²SCAN": ["+2", "+1", "0", "−1"]}, "passivated": {"HSE06": ["0"], "HISS": ["0"], "r²SCAN": ["0"]}}, "charge_transition_levels_eV": {"bare": {"+2/+1": {"HSE06": 3.65, "HISS": 4.23, "TASK": 3.2, "r²SCAN": 2.85}, "+1/0": {"HSE06": 4.2, "HISS": 4.86, "TASK": 3.79, "r²SCAN": 3.47}, "0/−1": {"HSE06": 5.42, "HISS": 6.12, "TASK": 5.03, "r²SCAN": 4.57}, "−1/−2": {"HSE06": 5.91, "HISS": 6.71, "TASK": 5.53, "r²SCAN": 5.06}}, "passivated": "No deep level was found."}, "agreement_of_the_functionals": {"spread_of_the_binding_energy_at_mid-gap": "1.04 eV, or 10% of HSE06's binding energy", "all_give_the_reaction_with_the_elements_one_sign": true, "all_give_one_effect_on_the_gap": true}, "bare_at_mid-gap_in_HSE06": [{"charge": "+2", "net_spin_moment_mu_B": 0, "atoms": [{"atom": "Hf7", "bonds_angstrom": {"O103": 1.951, "O125": 1.969, "O99": 2.05, "O258": 2.054, "O119": 2.124}, "iao_charge": 1.56, "iao_charge_in_the_clean_stack": 1.5}, {"atom": "Hf4", "bonds_angstrom": {"O203": 1.968, "O126": 2.018, "O137": 2.086, "O120": 2.104, "O209": 2.186, "O101": 2.188}, "iao_charge": 1.58, "iao_charge_in_the_clean_stack": 1.6}], "distances_across_the_defect_angstrom": {"Hf7–Hf4": 4.14}, "largest_move_of_a_host_atom_angstrom": {"within 5 Å": 0.5, "beyond": 0.23}, "localised_orbitals": [{"eV": 4.48, "spin": "both", "filling": 0.0, "share_on_the_near_atoms": 0.83, "largest_shares": {"Hf7": 0.38, "Hf4": 0.12}}, {"eV": 5.22, "spin": "both", "filling": 0.0, "share_on_the_near_atoms": 0.57, "largest_shares": {"Hf7": 0.21, "Hf4": 0.15, "Hf10": 0.05, "O125": 0.05}}], "included_correction_for_periodic_images_eV": 0.22}], "passivated_in_HSE06": [{"charge": "0", "net_spin_moment_mu_B": 0, "atoms": [{"atom": "F268", "bonds_angstrom": {"Hf4": 2.027, "Hf7": 2.055}, "bond_angles_degrees": [150.6], "iao_charge": -0.44}, {"atom": "F269", "bonds_angstrom": {"Hf7": 2.039, "Hf2": 2.173}, "bond_angles_degrees": [110.8], "iao_charge": -0.48}, {"atom": "Hf7", "bonds_angstrom": {"F269": 2.039, "O125": 2.04, "F268": 2.055, "O99": 2.085, "O103": 2.102, "O258": 2.145, "O119": 2.221}, "iao_charge": 1.62, "iao_charge_in_the_clean_stack": 1.5}, {"atom": "Hf4", "bonds_angstrom": {"O203": 1.957, "F268": 2.027, "O126": 2.033, "O137": 2.178, "O209": 2.189, "O120": 2.204, "O101": 2.262}, "iao_charge": 1.61, "iao_charge_in_the_clean_stack": 1.6}], "distances_across_the_defect_angstrom": {"Hf7–Hf4": 3.95}, "new_bonds_angstrom": {"Hf2–F269": 2.17, "Hf4–F268": 2.03, "Hf7–F268": 2.05, "Hf7–F269": 2.04}, "largest_move_of_a_host_atom_angstrom": {"within 5 Å": 0.63, "beyond": 0.3}, "included_correction_for_periodic_images_eV": 0.0, "near_atoms_angstrom": {"F268": [-0.85, 0.36, 0.24], "F269": [1.36, -0.45, -0.35], "Hf7": [0.94, 0.99, 1.03], "O119": [1.81, -0.79, 2.02], "Hf4": [-2.79, -0.18, 0.47], "O143": [0.2, -2.83, -0.28], "O99": [-0.11, 0.61, 2.79], "O258": [2.02, 2.05, -0.5], "O203": [-2.55, -0.82, -1.36], "O125": [-0.08, 2.75, 1.23], "Hf2": [1.78, -2.35, 0.62], "O126": [-2.31, -2.02, 1.2], "O148": [1.32, 1.27, -2.99], "O208": [0.16, -1.01, -3.42], "O209": [-3.12, 1.74, -0.53], "O120": [-2.73, 1.45, 1.96], "O230": [2.56, -1.01, -2.45], "O103": [2.6, 1.74, 2.09], "Si182": [1.58, -0.26, -3.45], "O193": [3.72, -1.63, -0.21], "Si172": [3.86, -0.69, -1.58], "O139": [4.19, 0.83, -1.24], "O101": [-4.25, -0.64, 2.13], "O137": [-4.8, -0.11, -0.35]}}], "higher_forms_with_the_passivant": {"charge 0": {"r²SCAN": [{"eV_higher": 0.72, "net_spin_moment_mu_B": 0, "new_bonds_angstrom": {"Hf4–F268": 2.13, "Hf4–F269": 2.24, "Hf7–F268": 2.25, "Hf7–F269": 2.04, "Hf18–F268": 2.35}}]}}, "charges_tried_and_not_held_with_the_passivant": {"r²SCAN": {"+2": "the charge or a change of bonds went elsewhere in the stack", "+1": "a hole lay in the stack's own filled states, wholly or in part"}}, "run_times": ["r²SCAN relaxation in our DFT code, 36 runs (266 to 268 atoms): 128 to 2,456 s each on 16 vCPUs (AMD EPYC, AMD EPYC 9755, AMD EPYC 9R45, Intel Xeon, Intel Xeon 6975P-C).", "search of the defect's forms with the learned potential PET-MAD, 6 runs (266 to 268 atoms): 137 to 322 s each on 16 vCPUs (AMD EPYC, Intel Xeon).", "r²SCAN single point with a search for lower states in our DFT code, 10 runs (266 to 268 atoms): 174 to 1,209 s each on 32 vCPUs (AMD EPYC, AMD EPYC 9755, Intel Xeon).", "r²SCAN rough single points on the proposed forms in our DFT code, 13 runs (266 to 268 atoms): 165 to 465 s each on 16 vCPUs (AMD EPYC, AMD EPYC 9755, AMD EPYC 9R45, Intel Xeon, Intel Xeon 6975P-C).", "relaxations with a learned potential, and not DFT, 20 runs (266 to 268 atoms): 5 to 20 s each on one shared H100.", "HSE06 relaxation in our DFT code, 10 runs (266 to 268 atoms): 409 to 1,674 s each on 32 vCPUs (AMD EPYC, AMD EPYC 9755, Intel Xeon).", "HSE06 single point with a search for lower states in our DFT code, 6 runs (266 to 267 atoms): 56 to 216 s each on one H200.", "HSE06 relaxation in our DFT code, 4 runs (266 atoms): 20 to 41 s each on one H200.", "HISS single point with a search for lower states in our DFT code, 6 runs (266 to 267 atoms): 78 to 279 s each on one H200.", "TASK single point with a search for lower states in our DFT code, 5 runs (266 atoms): 234 to 822 s each on 32 vCPUs (AMD EPYC).", "TASK single point with a search for lower states in our DFT code (267 atoms): 20 s on one H200.", "r²SCAN relaxation in our DFT code, 13 runs (267 to 268 atoms): 13 to 39 s each on one H100.", "r²SCAN single point with a search for lower states in our DFT code (268 atoms): 20 s on one H100.", "HSE06 relaxation in our DFT code, 2 runs (268 atoms): 23 to 64 s each on one H100.", "HSE06 single point with a search for lower states in our DFT code, 5 runs (268 atoms): 61 to 70 s each on one H100.", "HISS single point with a search for lower states in our DFT code (268 atoms): 82 s on one H100."]}